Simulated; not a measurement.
{"formula": "PmH2Br", "space_group": "P-3m1", "property": "effective masses", "method": {"name": "r²SCAN+rVV10 without spin–orbit coupling or phonons, as the bare bands' conductivity masses, averaged over each edge's carriers at 300 K", "program": "Our DFT code and BoltzTraP2 26.3.1", "known_error": "We have no test with 4f electrons in the core, and in our tests against HSE06 with spin–orbit coupling, r²SCAN's mean masses were 8% off for the electrons of 12 semiconductors and 13% off for the holes of nine, which were mostly too light."}, "notes": ["A carrier's mass is the harmonic mean over directions.", "The distance to the next band is the least at one k-point, among the states within 0.1 eV of the edge.", "Real 4f levels, which are left out, can lie within the gap, and then take the place of a band edge.", "Values are capped at 50 mₑ. A heavier mass is only rough, and the interpolation's noise can make it far too light.", "The remaining notes are on the crystal's structure and ground state.", "Pm is calculated as trivalent, with its 4f electrons held in the core, so their moment and levels are left out. Its PAW file is pslibrary's, regenerated with an added f projector that was set by agreement with VASP.", "The gap in r²SCAN+rVV10 is usually too narrow, but the 4f levels that are left out, above all Pr's and Tb's, can really lie inside a wide gap, and make the real one narrower still."], "values": {"electron_mass_mₑ": 0.9, "electron_masses_by_direction_mₑ": {"in the ab plane": 0.85, "along c": 1.0}, "electron_density_of_states_mass_mₑ": 2.0, "effective_density_of_conduction_states_at_300_K_per_cm3": 7.3e+19, "conduction_bottom_at": "K", "distance_to_the_next_conduction_band_eV": 0.4, "hole_mass_mₑ": 0.28, "hole_masses_by_direction_mₑ": {"in the ab plane": 0.19, "along c": "over 50"}, "hole_density_of_states_mass_mₑ": 0.71, "effective_density_of_valence_states_at_300_K_per_cm3": 1.5e+19, "valence_top_at": "Γ", "distance_to_the_next_valence_band_eV": 1.55}, "structure": {"cell": {"a": 3.877, "c": 10.442}, "sites": [["Pm", "2d", "1/3", "2/3", 0.1593], ["H", "2c", 0, 0, 0.1389], ["H", "2d", "1/3", "2/3", 0.9384], ["Br", "2d", "1/3", "2/3", 0.6523]], "relaxed_in": "r²SCAN+rVV10", "starting_structure": "a calculated one from the Alexandria database"}, "ground_state": {"method": "r²SCAN+rVV10", "program": "our DFT code", "energy_above_hull_meV_per_atom": 0, "magnetic_order_without_4f_moments": "none"}, "notes_on_the_results": {"notes": ["Holes, whose edge lies at Γ: 0.19 mₑ in the ab plane and 140 along c, with a harmonic mean of 0.28. Their density-of-states mass, with all bands and valleys, is 0.71 mₑ. At the edge's own wavevector, the next band lies 1.83 eV lower. Among the states within 0.1 eV of the edge, that vertical distance falls to about 1.55 eV."]}, "run_times": {"this_property": ["Our DFT code, r²SCAN+rVV10 single point with band energies, 2 runs (8 atoms, 72 k-points): 9 s (bands at 54 k-points) and 11 s (bands at 132 k-points) on 4 vCPUs (Intel Xeon).", "Our DFT code, r²SCAN+rVV10 single point with band energies, 4 runs (8 atoms, 72 k-points): from 3 s to 10 s (both of those: bands at 320 k-points) on 16 vCPUs, summing to 25 s.", "BoltzTraP2, band interpolation and Boltzmann transport (8 atoms, 5 bands, 625 irreducible k-points): 42 s on 4 vCPUs (Intel Xeon).", "Together these used 11 vCPU-minutes."]}}